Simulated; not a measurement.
{"formula": "Li2SbSe3", "space_group": "C2/m", "property": "optical response and colour of a metal", "method": {"name": "r²SCAN", "program": "dft", "known_error": "In our tests on 21 metals, its reflectance near 633 nm missed the measured one by 4 percentage points in the median, but by 19 to 28 in copper, TiN and AuAl₂, and in an earlier test by 38 in VN."}, "notes": ["The spectrum is that of independent particles, without local fields or spin–orbit coupling. The free electrons' damping isn't calculated, but taken as 0.1 eV. The transitions between bands are smeared by 0.1 eV, and their lifetimes, which would smooth peaks and dips, are left out.", "A reflectance is a flat surface's at normal incidence, and the colour is that of its mirror reflection in daylight. They and ε are means over polarisations. The film is free-standing and has that mean ε, and the sunlight is AM1.5G. The sphere is far smaller than the wavelength, and a value for a range is a mean over photon energy. The dip is the lowest clear local minimum from 390 to 750 nm, and its place is only rough.", "The lowest plasmon is taken as the first energy at which ε₁ rises through zero with an ε₂ under 2, or under 5 if that zero is sharp. The strongest peak of energy loss can lie far higher."], "structure": {"cell": {"a": 6.754, "b": 11.72, "c": 6.865, "beta": 109.16}, "sites": [["Li", "2a", 0, 0, 0], ["Li", "2d", 0, 0.5, 0.5], ["Li", "4g", 0, 0.3137, 0], ["Sb", "4h", 0, 0.1651, 0.5], ["Se", "4i", 0.2446, 0, 0.7578], ["Se", "8j", 0.2482, 0.3326, 0.7461]], "relaxed_in": "r²SCAN", "starting_structure": "a calculated one from the Alexandria database"}, "values": {"unscreened_plasma_energy_of_free_electrons_eV": 2.35, "least_unscreened_plasma_energy_over_polarisations_eV": 2.11, "polarisation_of_plasmon_and_onset": "in the direction in which the crystal conducts best", "lowest_plasmon_eV": 6.23, "interband_onset_eV": null, "reflectance_percent": {"450 nm": 32, "550 nm": 23, "633 nm": 27, "650 nm": 28}, "permittivity_at_633_nm": {"ε1": 6.7, "ε2": 5.5}, "dip_in_reflectance": {"wavelength_nm": 540, "reflectance_percent": 23}, "interband_ε2": {"0.5 eV": 8.8, "0.75 eV": 4.0, "1 eV": 4.1, "1.25 eV": 5.2, "1.5 eV": 4.4, "2 eV": 5.2, "3 eV": 5.7, "5 eV": 8.5}, "colour_CIELAB": {"L*": 57, "a*": 7, "b*": -9, "C*": 12}, "sunlight_absorbed_by_an_opaque_piece_percent": 70, "daylight_through_a_10_nm_film_percent": 64, "width_of_hyperbolic_range_eV": 0.0, "absorption_of_a_small_sphere_in_water_um2_per_um3": {"400 to 700 nm": 6.2, "700 to 1350 nm": 5.5}, "mean_interband_ε2_from_800_to_2500_nm": 4.8}, "ground_state": {"method": "r²SCAN", "program": "dft", "energy_above_hull_meV_per_atom": 33, "magnetic_order": "none"}, "notes_on_the_results": {"notes": ["The free electrons' plasma energy is 2.35 eV (2.5 at 6° from a, 2.4 along b and 2.1 nearly perpendicular to the ab plane). The plasmon is given for light polarised in the direction in which the crystal conducts best. That polarisation's ε₁ first rises through zero at 0.78 eV, but with an ε₂ of 3.9 that is too damped to count as a plasmon. With such a loss a zero counts only if its width is under a fifth of its energy, and this one's width is 0.19 eV, which depends on the assumed damping. The lowest zero that is sharp, or has little loss, is the plasmon at 6.23 eV.", "Up to 8 eV, the mean ε₂ of the transitions between bands has local peaks of 5.9 at 1.8 eV, 18 at 4.3 eV and 6.6 at 7.5 eV. For light polarised in the direction in which the crystal conducts best, the ε₂ of the transitions between bands is already over 1 at 0.3 eV, the lowest energy that is looked at, so no onset is given. A clear window, in which it stays under 1 just above the plasmon, is looked for only where the plasmon lies under 5 eV.", "At 633 nm, depending on the polarisation, the reflectance runs from 23 to 30%, a contrast of 7 points.", "Between 0.5 and 5 eV, a small sphere of it in water absorbs with its most prominent peak at 0.70 eV, where its cross-section for each volume is 13 μm² per μm³ and ε is −3.0 + 3.6i for the polarisation that absorbs most. By 5 eV that cross-section has risen further, to 63. The sphere's plasmon needs ε₁ near −3.5 and a small ε₂.", "From 7.42 eV to 7.62 eV, ε₁ is negative for one polarisation and positive for another, and that is the widest of several such stretches. But to count as hyperbolic it has to be larger in size than ε₂ in both, and no such range is 0.05 eV wide. Within that stretch it comes nearest at 7.57 eV, where ε is −0.42 + 5.9i at 50° from c and 0.50 + 6.8i at 31° from a."]}, "run_times": {"this_property": ["r²SCAN single point with independent-particle optics (12 atoms, 294 k-points, 143 bands, k·p interpolation between the k-points): 62 s on 16 vCPUs (Intel Xeon)."]}}